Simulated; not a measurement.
{"formula": "BaWO4", "space_group": "I4_1/a", "property": "a first look at the mean thermal expansion and, from orthorhombic up, each axis's", "method": {"name": "quasi-harmonic phonons in a learned potential, starting from the crystal as relaxed in r²SCAN", "program": "the learned potential PET-OMAD", "settings": {"potential": "PET-OMAD"}, "run_in": "PET-OMAD", "by_quantity": ["bulk modulus: PET-OMAD, Reuss's bound at 300 K, on a structure that the potential relaxed and DFT didn't", "Grüneisen parameter: PET-OMAD, quasi-harmonic to first order, on a structure that the potential relaxed and DFT didn't, at 300 K", "heat capacity: PET-OMAD, quasi-harmonic to first order, at constant pressure, on a structure that the potential relaxed and DFT didn't, at 300 K", "linear thermal expansion: PET-OMAD, quasi-harmonic to first order, on a structure that the potential relaxed and DFT didn't, at 300 K; a mean over directions"], "in_general": "The potential, not DFT, relaxes the crystal, whose phonons are calculated with it pulled and pushed. Grüneisen's relation gives the expansion, at the volume of 0 K. A potential's phonons can change erratically with strain. Which axis expands most is often wrong. The potential gives the forces and stresses. Our own scripts relax the crystal and take its compliance and force constants by finite differences, phonopy interpolates those, and the scripts sum over the modes.", "caveats": ["In our test PET-OMAD ranked the axes rightly for only 11 of 22 crystals. It leaves out electrons, spins, defects, melting and other changes of phase, and any anharmonicity beyond the modes' shift with strain.", "This first-order formula was chosen here over the full quasi-harmonic one because it matched measured expansions better, and this crystal may have been among those compared."]}, "caution": "Some of these results are doubtful; see the notes after them.", "values": {"mean_linear_thermal_expansion_at_300_K_by_a_learned_potential_in_10⁻⁶/K": 11.7, "mean_linear_thermal_expansion_from_300_to_1000_K_by_a_learned_potential_in_10⁻⁶/K": null, "mean_Grüneisen_parameter_at_300_K_by_a_learned_potential": 1.04, "thermal_pressure_coefficient_at_300_K_by_a_learned_potential_in_MPa/K": 2.02, "Reuss_bulk_modulus_at_300_K_by_a_learned_potential_in_GPa": "55.0 (and 59.6 at 0 K without vibrations)", "heat_capacity_at_constant_pressure_at_300_K_by_a_learned_potential_in_J/(K·mol_of_atoms)": 19.8, "thermal_expansion_along_a_at_300_K_by_a_learned_potential_in_10⁻⁶/K": 7.9, "thermal_expansion_along_b_at_300_K_by_a_learned_potential_in_10⁻⁶/K": 7.9, "thermal_expansion_along_c_at_300_K_by_a_learned_potential_in_10⁻⁶/K": 19.3}, "structure": {"origin_choice": 2, "cell": {"a": 5.644, "c": 12.687}, "sites": [["Ba", "4a", 0, 0.25, 0.125], ["W", "4b", 0, 0.25, 0.625], ["O", "16f", 0.125, 0.0196, 0.7036]], "relaxed_in": "r²SCAN", "starting_structure": "a calculated one from the Materials Project"}, "notes_on_the_results": {"notes": ["Thermal expansion, quasi-harmonic to first order, in the learned potential PET-OMAD, which learned PBEsol. The potential itself relaxed the crystal, to 16.54 Å³ per atom, and every value here is for that structure, which DFT didn't relax. The phonons are on a dense mesh, with the crystal pulled and pushed a little. The axes are those of its cell in I4_1/a, with a = 5.62 and c = 12.58 Å. The values along them are very unsure: the length of our pulls alone can part two equivalent directions by 10 × 10⁻⁶/K, as it did when hcp Zr was treated as orthorhombic. In our test PET-OMAD ranked the axes rightly for only 11 of 22 crystals. It leaves out electrons, spins, defects, melting and other changes of phase, and any anharmonicity beyond the modes' shift with strain.", "At 300 K the mean linear coefficient is 11.7 × 10⁻⁶/K: 7.9 across c and 19.3 along c. The mean coefficient is 8.2 at 100 K, 10.8 at 200 K, 12.2 at 400 K, 12.5 at 500 K and 12.7 at 700 K. By 1000 K its length along an axis has changed by over 1.7%, beyond which this first-order theory isn't trusted. At face value, and if the crystal stays solid, it gives an average of 12.6 from 300 to 1000 K, which isn't counted as a result. The modes and the stiffness are kept as at 0 K, so a real crystal's coefficient usually rises further when hot.", "At 300 K the coefficient is the mean Grüneisen parameter, 1.04, times the heat capacity, 1.95 J/(K cm³), over three times the bulk modulus, 57.6 GPa by Reuss's bound, all at the volume that zero-point motion gives at 0 K. The first two multiply to the thermal pressure coefficient, by which the pressure rises at fixed volume: 2.02 MPa/K.", "The lowest third of the modes, at 83 cm⁻¹ on average and with 46% of their kinetic energy on Ba, have a Grüneisen parameter of 1.39, and add 6.6 × 10⁻⁶/K to the mean coefficient. For the middle third (232 cm⁻¹, 91% on O) those are 0.92 and 4.0, and for the highest (669 cm⁻¹, 93% on O) 0.51 and 1.2.", "If the cell were held, the thermal pressure would grow by 1.91 across c and 2.16 along c, in MPa/K. The compliances that turn that into strain, at the volume of 0 K, are S₁₁ + S₁₂ = 9.70, S₁₃ = −4.92 and S₃₃ = 17.6 per TPa.", "Zero-point motion changes the static crystal's volume by +0.57%, and warming to 300 K by a further +0.76%. That takes the bulk modulus from the static crystal's 59.6 GPa to 55.0. The heat capacity at 300 K is 19.6 J/(K·mol of atoms) at constant volume, and 19.8 at constant pressure."], "on_the_method": {"caveats": ["The phonons are on a dense mesh, with the crystal pulled and pushed a little. The axes are those of its cell in I4_1/a, with a = 5.62 and c = 12.58 Å. The values along them are very unsure: the length of our pulls alone can part two equivalent directions by 10 × 10⁻⁶/K, as it did when hcp Zr was treated as orthorhombic."]}}, "run_times": {"this_calculation": ["The learned potential PET-OMAD, relaxation (12 atoms): 9 s on 4 vCPUs (AMD EPYC).", "The learned potential PET-OMAD, relaxation, and quasi-harmonic phonons in supercells (12-atom unit cell): 74 s on 4 vCPUs (AMD EPYC).", "Together these used 5.5 vCPU-minutes."]}}